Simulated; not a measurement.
{"series": "Zr(N(CH3)2)3* → Zr(N(CH3)2)2* + N(CH3)2*, on the clean faces of conductors", "what_changes": "the face", "about": "These values are gathered from the members' own records, and the series may have further members that aren't given here. A pair of members is compared in the methods that have both. The methods disagree on it if two put it in opposite orders, each by more than any stated margin, and it's otherwise too close to tell if one is within that margin. Signs are counted likewise. A percentage is null where the mean size is within the margin. Agreement between methods doesn't show that they're right.", "quantities": [{"quantity": "the reaction's energy, in eV", "methods_and_checks": ["Plane-wave PAW DFT. rev-vdW-DF2 made the structures and vibrations, from starts that learned potentials proposed, and r²SCAN+rVV10, optB88-vdW and RPBE are single points on those structures. optB88-vdW is close kin to rev-vdW-DF2, so their agreement shows little, and RPBE has no dispersion, so it binds large fragments too weakly. A star marks what is adsorbed. Each fragment is alone in its cell on a clean face, where a film that grows is crowded and rough. Energies are electronic, with no zero-point energy unless they say so. Against 9 binding energies of H, O and small molecules on Ru, Rh and Ir, derived from measurements, the mean absolute error was 0.33 eV (29% of the mean size) in rev-vdW-DF2, 0.49 (43%) in r²SCAN+rVV10, 0.33 (29%) in optB88-vdW and 0.29 (25%) in RPBE. In rev-vdW-DF2, all of them were too strong. RPBE's error is mostly that of NH₃ and two alkanes, which it binds too weakly or not at all. In rev-vdW-DF2, 7 differences between them of over 0.2 eV (0.61 on average) were 25% off, and 100% had the right sign. So rev-vdW-DF2 missed our pass mark (0.2 eV and 25%, with differences under 50% off and 85% right in sign). Trends between faces are barely tested. No measured case had a halogen, a precursor or a large ligand, or was on Mo or a compound. In all 26 whole reactions that were checked against tabulated enthalpies (of metal halides, carbonyls and RuO₄), all four methods put the way from the gaseous precursor to the film too far uphill, by a mean 1.6 to 1.9 eV a molecule (47% to 57% of the mean size). Their spread doesn't show this error, and how it's shared among the steps is unknown."], "members": [{"member": "D0₂₃-ZrAl₃(110)", "rev-vdW-DF2": -0.53, "r²SCAN+rVV10": -0.56, "optB88-vdW": -0.48, "RPBE": -0.57}, {"member": "ZrSi₂(021)", "rev-vdW-DF2": -0.75, "r²SCAN+rVV10": -0.78, "optB88-vdW": -0.67, "RPBE": -0.57}], "agreement": {"margin": 0.05, "all methods but RPBE": {"on_each_member's_sign": {"agree": 2, "disagree": 0}, "on_each_pair's_order": {"agree": 1, "disagree": 0}}, "all methods": {"on_each_member's_sign": {"agree": 2, "disagree": 0}, "on_each_pair's_order": {"agree": 0, "disagree": 0, "too_close_to_tell": 1}}, "r²SCAN+rVV10 against rev-vdW-DF2": {"on_each_member's_sign": {"agree": 2, "disagree": 0}, "on_each_pair's_order": {"agree": 1, "disagree": 0}, "mean_difference": -0.03, "mean_absolute_difference_as_percent_of_the_mean_size": 4.7, "mean_absolute_difference_in_changes_between_members_as_percent_of_their_mean_size": 0.0}, "optB88-vdW against rev-vdW-DF2": {"on_each_member's_sign": {"agree": 2, "disagree": 0}, "on_each_pair's_order": {"agree": 1, "disagree": 0}, "mean_difference": 0.065, "mean_absolute_difference_as_percent_of_the_mean_size": 10.2, "mean_absolute_difference_in_changes_between_members_as_percent_of_their_mean_size": 13.6}, "RPBE against rev-vdW-DF2": {"on_each_member's_sign": {"agree": 2, "disagree": 0}, "on_each_pair's_order": {"agree": 0, "disagree": 0, "too_close_to_tell": 1}, "mean_difference": 0.07, "mean_absolute_difference_as_percent_of_the_mean_size": 17.2, "mean_absolute_difference_in_changes_between_members_as_percent_of_their_mean_size": 100.0}}}, {"quantity": "the barrier, as the rise from the reactants to the highest of them, the top and the products, in eV", "methods_and_checks": ["Plane-wave PAW DFT. rev-vdW-DF2 made the structures and vibrations, from starts that learned potentials proposed, and r²SCAN+rVV10, optB88-vdW and RPBE are single points on those structures. optB88-vdW is close kin to rev-vdW-DF2, so their agreement shows little, and RPBE has no dispersion, so it binds large fragments too weakly. A star marks what is adsorbed. Each fragment is alone in its cell on a clean face, where a film that grows is crowded and rough. Energies are electronic, with no zero-point energy unless they say so. Against 15 barriers of small molecules on Ru, Rh, Ir and NiAl, derived from measurements (three are those of functionals that match molecular beams, one of them RPBE), the mean absolute error was 0.41 eV (46% of the mean size) in rev-vdW-DF2, 0.50 (55%) in r²SCAN+rVV10, 0.35 (39%) in optB88-vdW and 0.16 (18%) in RPBE. On average rev-vdW-DF2 put the 7 from the gas 0.56 eV (77%) too low, the 5 splittings on the surface 0.29 eV (31%) too low and the 3 recombinations 0.28 eV (22%) too high. In rev-vdW-DF2, 29 differences between them of over 0.2 eV (0.87 on average) were 58% off, and 86% had the right sign. So rev-vdW-DF2 missed our pass mark (0.2 eV and 25%, with differences under 50% off and 85% right in sign). RPBE met it. Trends between faces are barely tested. No measured case had a halogen, a precursor or a large ligand, or was on Mo or a silicide. In all 26 whole reactions that were checked against tabulated enthalpies (of metal halides, carbonyls and RuO₄), all four methods put the way from the gaseous precursor to the film too far uphill, by a mean 1.6 to 1.9 eV a molecule (47% to 57% of the mean size). Their spread doesn't show this error, and how it's shared among the steps is unknown."], "members": [{"member": "D0₂₃-ZrAl₃(110)", "rev-vdW-DF2": 0.94, "r²SCAN+rVV10": 1.09, "optB88-vdW": 0.92, "RPBE": 0.95}, {"member": "ZrSi₂(021)", "rev-vdW-DF2": 0.19, "r²SCAN+rVV10": 0.18, "optB88-vdW": 0.21, "RPBE": 0.13}], "agreement": {"margin": 0.05, "all methods but RPBE": {"on_each_member's_sign": {"agree": 2, "disagree": 0}, "on_each_pair's_order": {"agree": 1, "disagree": 0}}, "all methods": {"on_each_member's_sign": {"agree": 2, "disagree": 0}, "on_each_pair's_order": {"agree": 1, "disagree": 0}}, "r²SCAN+rVV10 against rev-vdW-DF2": {"on_each_member's_sign": {"agree": 2, "disagree": 0}, "on_each_pair's_order": {"agree": 1, "disagree": 0}, "mean_difference": 0.07, "mean_absolute_difference_as_percent_of_the_mean_size": 14.2, "mean_absolute_difference_in_changes_between_members_as_percent_of_their_mean_size": 21.3}, "optB88-vdW against rev-vdW-DF2": {"on_each_member's_sign": {"agree": 2, "disagree": 0}, "on_each_pair's_order": {"agree": 1, "disagree": 0}, "mean_difference": 0.0, "mean_absolute_difference_as_percent_of_the_mean_size": 3.5, "mean_absolute_difference_in_changes_between_members_as_percent_of_their_mean_size": 5.3}, "RPBE against rev-vdW-DF2": {"on_each_member's_sign": {"agree": 2, "disagree": 0}, "on_each_pair's_order": {"agree": 1, "disagree": 0}, "mean_difference": -0.025, "mean_absolute_difference_as_percent_of_the_mean_size": 6.2, "mean_absolute_difference_in_changes_between_members_as_percent_of_their_mean_size": 9.3}}}]}